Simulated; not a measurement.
{"formula": "ScNiSn", "space_group": "P-62m", "property": "orbital make-up of the electronic states", "method": {"name": "r²SCAN, with Löwdin's projections of the states", "program": "our DFT code", "known_error": "In our tests on 61 crystals, our DFT code and VASP agreed within 0.05 eV on a centre and 1 point on a share nine times in ten, but another choice of orbitals often changes a share by 10 to 60% of itself, and typically moves a centre by 0.1 eV, or by 0.3 for an early metal's d and 0.7 for a metal's p."}, "notes": ["Our DFT code projects the states on free atoms' orbitals, made orthogonal by Löwdin's method, and our own script averages over energy, so counts and shares are approximate.", "A shell's centre is the mean energy of the middle 80% of its filled states, over all its element's atoms, and its marks are the means around their 10% and 90% points. Its count includes its share of the bonds, so a formally empty shell has one too.", "Energies are from the Fermi level, and states are counted down to −12 eV, or −17 for Sc 3d, Sn 5s and Sn 5p. A shell may have gaps between its marks, so its centre is a mean and needn't be a level. Weight in a distant band can pull a mark far out, and the centre too.", "Densities of states are of both spins, and are converged to about 5%, except beside narrow peaks and in dips. Those at the Fermi level are averaged over about 0.1 eV, so beside a steep edge they take in its tail.", "The rest of the states lies in shells that aren't named, such as most elements' outer s, or in no orbital, as between the atoms. Most metals' empty p shells aren't projected on, so their neighbours' counts and shares take in part of that weight.", "The d shell of Sc is wide enough to take in part of the neighbours' states, so its weight in the filled states and at the Fermi level can be too high.", "These states are calculated without spin–orbit coupling, which would split Sn 5p."], "structure": {"cell": {"a": 7.188, "c": 3.529}, "sites": [["Sc", "3f", 0.3959, 0, 0], ["Ni", "1a", 0, 0, 0], ["Ni", "2d", "1/3", "2/3", 0.5], ["Sn", "3g", 0.7296, 0, 0.5]], "relaxed_in": "r²SCAN", "starting_structure": "a calculated one from the Materials Project"}, "values": {"filled_shells": {"Sc 3d": {"electrons_per_atom": 1.9, "centre_eV": -2.17, "lower_mark_eV": -5.6, "upper_mark_eV": -0.5}, "Ni 3d": {"electrons_per_atom": 8.9, "centre_eV": -2.09, "lower_mark_eV": -3.1, "upper_mark_eV": -1.2}, "Sn 5s": {"electrons_per_atom": 1.4, "centre_eV": -8.2, "lower_mark_eV": -10.1, "upper_mark_eV": -4.1}, "Sn 5p": {"electrons_per_atom": 3.1, "centre_eV": -3.36, "lower_mark_eV": -6.2, "upper_mark_eV": -1.0}}, "states_at_the_fermi_level_per_eV_per_atom": 0.29, "mean_states_per_eV_per_atom_in_ranges_from_the_fermi_level": {"−1.5 to 0 eV": 0.65, "−0.3 to 0 eV": 0.36, "0 to 0.3 eV": 0.28, "0 to 1.5 eV": 0.65}, "shares_at_the_fermi_level_percent": {"Sc 3d": 35, "Ni 3d": 29, "Sn 5p": 17, "Sn 5s": 3, "the rest": 15}, "states_at_the_fermi_level_per_eV_per_atom_of_its_element": {"Sc 3d": 0.3, "Ni 3d": 0.25, "Sn 5s": 0.028, "Sn 5p": 0.15}}, "ground_state": {"method": "r²SCAN", "program": "our DFT code", "energy_above_hull_meV_per_atom": 0, "magnetic_order": "none"}, "notes_on_the_results": {"notes": ["Within 1.5 eV of the Fermi level the density of states, per eV and atom and averaged over about 0.1 eV, is highest (1.08) at −1.25 eV. Within 1.5 eV of the Fermi level it is lowest (0.27) at +0.10 eV."]}, "run_times": {"this_property": ["Our DFT code, r²SCAN single point with density of states (9 atoms, 360 k-points, 2,299-point k-mesh for the density of states): 15 s on 16 vCPUs (AMD EPYC)."]}}